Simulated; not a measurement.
{"formula": "VFeRuAl", "space_group": "F-43m", "property": "Seebeck coefficient against doping and temperature", "of": {"carriers": "holes"}, "method": {"name": "Boltzmann equation at a constant relaxation time, on HSE06's bands with spin–orbit coupling", "program": "The DFT code and BoltzTraP2 26.3.1", "known_error": "In our tests on five undoped semimetals at 300 K, it had the wrong sign in two, and missed the measured coefficients by 8 to 79 μV/K, while it gave another, Fe₂VAl, a false gap of about 1 eV. In later tests with the DFT code on ScAs and WSi₂, whose bands overlap by over 1 eV, it had the right signs, and missed their small coefficients by up to 7 μV/K. Our only test on a doped crystal whose bands overlap by over 0.1 eV in r²SCAN was Cu₃SbSe₄, which is really a semiconductor, and there it missed measured coefficients by up to 370 μV/K. Our tests had bands that were fitted to HSE06's levels at fewer k-points."}, "notes": ["In an intermetallic compound of a transition metal, HSE06 can make the gap far too wide.", "Each mass is that of one parabolic band with as many holes and the same conductivity or Seebeck coefficient. Those are of the holes alone, and count the undoped crystal's own among them.", "While one sign of carrier conducts, the coefficient depends on how the relaxation time changes with energy, and not on its length. The second set of values has scattering in proportion to the density of states, which in doped crystals missed measurements by more, nearly always falling short, and sometimes had the wrong sign.", "Doping only moves the Fermi level in the static crystal's bands, which is crude at 10²¹ per cm³. Phonon drag and polarons are left out, and whether the crystal can be so doped or so heated isn't calculated.", "The remaining notes are on the crystal's structure and ground state.", "r²SCAN puts the magnetic metals Cr, Fe and Co too low in energy beside many of their compounds, so one that has been made can seem unstable, most of all where that element is among its competing phases."], "caution": "Some of these results are doubtful; see the notes after them.", "structure": {"cell": {"a": 5.827}, "sites": [["V", "4a", 0, 0, 0], ["Fe", "4c", 0.25, 0.25, 0.25], ["Ru", "4d", 0.75, 0.75, 0.75], ["Al", "4b", 0.5, 0.5, 0.5]], "relaxed_in": "r²SCAN", "starting_structure": "a calculated one from the Open Quantum Materials Database"}, "values": {"net_doping_per_cm3": [1e+18, 1e+19, 1e+20, 1e+21], "seebeck_coefficient_microvolt_per_K": {"300 K": [482, 293, 151, 53], "600 K": [613, 429, 246, 107], "900 K": [49, 465, 315, 156]}, "seebeck_coefficient_with_scattering_by_density_of_states_microvolt_per_K": {"300 K": [387, 197, 63, 24], "600 K": [496, 317, 148, 49], "900 K": [-143, 330, 210, 73]}, "conductivity_over_relaxation_time_1e18_per_ohm_m_s": {"300 K": [0.037, 0.36, 3.4, 31], "600 K": [0.034, 0.33, 3.2, 30], "900 K": [0.12, 0.33, 3.1, 29]}, "undoped_seebeck_coefficient_microvolt_per_K": {"300 K": -453, "600 K": -229, "900 K": -140}, "undoped_seebeck_coefficient_with_scattering_by_density_of_states_microvolt_per_K": {"300 K": -430, "600 K": -347, "900 K": -273}, "undoped_conductivity_over_relaxation_time_1e18_per_ohm_m_s": {"300 K": 1.9e-06, "600 K": 0.0061, "900 K": 0.12}, "undoped_carriers_of_each_sign_per_cm3": {"300 K": 17000000000000.0, "600 K": 6.2e+16, "900 K": 1.4e+18}, "fermi_level_below_the_valence_band_top_eV": {"300 K": [-0.07, -0.01, 0.08, 0.26], "600 K": [-0.22, -0.1, 0.04, 0.24], "900 K": [-0.34, -0.22, -0.03, 0.21]}, "conductivity_mass_in_electron_masses": {"300 K": [0.77, 0.78, 0.84, 0.92], "600 K": [0.85, 0.85, 0.87, 0.93], "900 K": [0.9, 0.9, 0.91, 0.97]}, "seebeck_mass_in_electron_masses": {"300 K": [0.91, 0.96, 1.3, 1.8], "600 K": [1.4, 1.4, 1.5, 1.9], "900 K": [1.7, 1.7, 1.8, 2.1]}, "highest_power_factor_over_relaxation_time_1e10_W_per_m_K2_s": {"300 K": 9.4, "600 K": 34, "900 K": 70}, "doping_at_that_power_factor_per_cm3": {"300 K": 3e+20, "600 K": 1e+21, "900 K": 1e+21}, "seebeck_coefficient_at_that_power_factor_microvolt_per_K": {"300 K": 92, "600 K": 107, "900 K": 156}, "with_a_coefficient_of_at_least_100_microvolt_per_K": {"highest_power_factor_over_relaxation_time_1e10_W_per_m_K2_s": {"300 K": 9.4}, "doping_at_that_power_factor_per_cm3": {"300 K": 3e+20}, "seebeck_coefficient_at_that_power_factor_microvolt_per_K": {"300 K": 101}}, "gap_of_these_bands_eV": 0.71}, "ground_state": {"method": "r²SCAN", "program": "dft", "energy_above_hull_meV_per_atom": 30, "magnetic_order": "none"}, "notes_on_the_results": {"notes": ["HSE06's levels were calculated at every k-point. A rough fit to them, from r²SCAN's bands, served only to choose the first of those k-points.", "The bands have a gap of 0.71 eV, against an overlap of 0.23 eV in r²SCAN with spin–orbit coupling.", "Within 0.3 eV of their top, the valence bands have maxima at Γ (one valley), at Γ (one valley, shared by 2 bands, 0.08 eV lower) and at X (3 valleys, 0.29 eV lower). Valleys with a barrier of under 15 meV between them count as one. Where two bands cross, the interpolation can make the crossing look like a valley.", "The sums count the calculated bands' states within 1.2 eV of the band edges, with BoltzTraP2's limit on the Fermi function's argument (fd._FD_XMAX) set to 60. For the second set, our script finds the mean squared velocity at each energy in bins of 0.005 meV, on up to eight randomly shifted k-meshes.", "BoltzTraP2 interpolated the bands from 80 k-points that symmetry leaves distinct, and misses further points near the edges by about 1 meV. As a check, the sums were repeated with those further points in the interpolation, with other random shifts. That changes the given tables of Seebeck coefficients and conductivities by 1% or less, with a coefficient's size taken as at least 86 μV/K and at most 500.", "If the real crystal has a gap, even HSE06 may leave it too narrow or closed, since the structure was relaxed without one, which can move the bonds that set it.", "The undoped crystal's own electrons and holes change the coefficient by 10 μV/K or more up to 10¹⁸ per cm³ at 600 K and up to 10¹⁹ at 900 K, and the second set's often at heavier doping and lower temperature too. Those values hang on the gap, and on giving electrons and holes the same relaxation time.", "The undoped values hang on the gap, and the coefficient above all on the assumption that electrons and holes have the same relaxation time. At 300 and 600 K they hold only for a perfect crystal, since a real one's defects can outnumber so few carriers.", "The highest power factor is sought among the dopings of 10¹⁷ to 10²¹ per cm³ that give the coefficient the carriers' own sign, and leave the Fermi level within 0.5 eV of the gap. At 600 and 900 K it is still rising at one of those limits. At 300 K its coefficient is under 100 μV/K in size, so the carriers' own conduction of heat would leave a poor thermoelectric.", "The remaining notes are on the crystal's structure and ground state.", "The ground state's bands, in r²SCAN, touch or overlap only slightly, and that functional can close a real gap."]}, "run_times": {"this_property": ["r²SCAN+SOC single point with band energies, 5 runs (4 atoms, 1,024 k-points): from 16 s (bands at 4 k-points) to 26 s (bands at 63 k-points) on 4 vCPUs (Intel Xeon), summing to 1.7 min.", "Gaussian-process model of a hybrid's correction to the bands, 4 runs: 2 s each on 4 vCPUs (AMD EPYC), summing to 8 s.", "HSE06+SOC single point with band energies, 3 runs (4 atoms, 5×5×5 k-mesh, light settings): from 18 s (bands at 20 k-points) to 50 s (bands at 28 k-points) on 16 vCPUs, summing to 89 s.", "HSE06+SOC single point with band energies (4 atoms, 5×5×5 k-mesh, bands at 116 k-points, light settings): 3.8 min on 16 vCPUs (Intel Xeon).", "BoltzTraP2, band interpolation and Boltzmann transport, 2 runs (4 atoms, 12 bands): 25 s (80 irreducible k-points) and 25 s (116 irreducible k-points) on 4 vCPUs (AMD EPYC).", "BoltzTraP2, band interpolation and search for valleys (4 atoms, 12 bands, 80 irreducible k-points): 4 s on 4 vCPUs (AMD EPYC).", "Together these used 95 vCPU-minutes."]}}